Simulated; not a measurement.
{"series": "A metal's adatom takes a ligand from the terrace and desorbs (the metal and its face: Au on Au(111); the element that it takes: F; its other ligands, which are O atoms: 0; the atoms of that element on the cell's terrace: 4)", "what_changes": "the atoms of that element that it already has", "about": "These values are gathered from the members' own records, and the series may have further members that aren't given here. A pair of members is compared in the methods that have both. The methods disagree on it if two put it in opposite orders, each by more than any stated margin, and it's otherwise too close to tell if one is within that margin. Signs are counted likewise. A percentage is null where the mean size is within the margin. Agreement between methods doesn't show that they're right.", "quantities": [{"quantity": "the barrier to the ligand's uptake, from the lowest earlier minimum, in eV", "methods_and_checks": ["Plane-wave PAW DFT on slabs in the DFT code, with no zero-point terms. A learned potential proposed the structures, r²SCAN+rVV10 converged them, and any other method is a single point on those. This sort of step hasn't been checked against measurements. In a related check of 14 measured bonds of H, O, Cl and I atoms to metals, r²SCAN+rVV10 overbound by a mean 12% (28% in the four with a halogen), where RPBE erred by 5%. RPBE has no dispersion term, so can put a state that dispersion binds, as it does a large adsorbed molecule, far too high. The methods' agreement is therefore also counted without it. Each member's path starts from just one arrangement. So a difference of several tenths of an eV, or as much as a barrier itself, may only reflect the side from which the ligand comes, or a missed path."], "members": [{"member": "1", "note": "Its own record lists a doubt.", "r²SCAN+rVV10": 0.29, "rev-vdW-DF2": 0.27, "RPBE": 0.3}, {"member": "2", "note": "Its own record lists a doubt. The barrier counts from before a move of 2.6 Å to the path's start, whose own saddle wasn't located. ", "r²SCAN+rVV10": 0.84, "rev-vdW-DF2": 0.77, "RPBE": 0.71}], "agreement": {"margin": 0.03, "all methods but RPBE": {"on_each_member's_sign": {"agree": 2, "disagree": 0}, "on_each_pair's_order": {"agree": 1, "disagree": 0}}, "all methods": {"on_each_member's_sign": {"agree": 2, "disagree": 0}, "on_each_pair's_order": {"agree": 1, "disagree": 0}}, "rev-vdW-DF2 against r²SCAN+rVV10": {"on_each_member's_sign": {"agree": 2, "disagree": 0}, "on_each_pair's_order": {"agree": 1, "disagree": 0}, "mean_difference": -0.045, "mean_absolute_difference_as_percent_of_the_mean_size": 8.0, "mean_absolute_difference_in_changes_between_members_as_percent_of_their_mean_size": 9.1}, "RPBE against r²SCAN+rVV10": {"on_each_member's_sign": {"agree": 2, "disagree": 0}, "on_each_pair's_order": {"agree": 1, "disagree": 0}, "mean_difference": -0.06, "mean_absolute_difference_as_percent_of_the_mean_size": 12.4, "mean_absolute_difference_in_changes_between_members_as_percent_of_their_mean_size": 25.5}}}, {"quantity": "the reaction energy of the ligand's uptake, to the lowest adsorbed product found, in eV", "methods_and_checks": ["Plane-wave PAW DFT on slabs in the DFT code, with no zero-point terms. A learned potential proposed the structures, r²SCAN+rVV10 converged them, and any other method is a single point on those. This sort of step hasn't been checked against measurements. In a related check of 14 measured bonds of H, O, Cl and I atoms to metals, r²SCAN+rVV10 overbound by a mean 12% (28% in the four with a halogen), where RPBE erred by 5%. RPBE has no dispersion term, so can put a state that dispersion binds, as it does a large adsorbed molecule, far too high. The methods' agreement is therefore also counted without it."], "members": [{"member": "1", "note": "Its own record lists a doubt.", "r²SCAN+rVV10": -0.64, "rev-vdW-DF2": -0.62, "RPBE": -0.61}, {"member": "2", "note": "Its own record lists a doubt.", "r²SCAN+rVV10": 0.64, "rev-vdW-DF2": 0.55, "RPBE": 0.39}], "agreement": {"margin": 0.03, "all methods but RPBE": {"on_each_member's_sign": {"agree": 2, "disagree": 0}, "on_each_pair's_order": {"agree": 1, "disagree": 0}}, "all methods": {"on_each_member's_sign": {"agree": 2, "disagree": 0}, "on_each_pair's_order": {"agree": 1, "disagree": 0}}, "rev-vdW-DF2 against r²SCAN+rVV10": {"on_each_member's_sign": {"agree": 2, "disagree": 0}, "on_each_pair's_order": {"agree": 1, "disagree": 0}, "mean_difference": -0.035, "mean_absolute_difference_as_percent_of_the_mean_size": 8.6, "mean_absolute_difference_in_changes_between_members_as_percent_of_their_mean_size": 8.6}, "RPBE against r²SCAN+rVV10": {"on_each_member's_sign": {"agree": 2, "disagree": 0}, "on_each_pair's_order": {"agree": 1, "disagree": 0}, "mean_difference": -0.11, "mean_absolute_difference_as_percent_of_the_mean_size": 21.9, "mean_absolute_difference_in_changes_between_members_as_percent_of_their_mean_size": 21.9}}}, {"quantity": "the desorption energy of the lowest adsorbed product found, in eV", "methods_and_checks": ["Plane-wave PAW DFT on slabs in the DFT code, with no zero-point terms. A learned potential proposed the structures, r²SCAN+rVV10 converged them, and any other method is a single point on those. This sort of step hasn't been checked against measurements. In a related check of 14 measured bonds of H, O, Cl and I atoms to metals, r²SCAN+rVV10 overbound by a mean 12% (28% in the four with a halogen), where RPBE erred by 5%. RPBE has no dispersion term, so can put a state that dispersion binds, as it does a large adsorbed molecule, far too high. The methods' agreement is therefore also counted without it."], "members": [{"member": "1", "note": "Its own record lists a doubt.", "r²SCAN+rVV10": 2.78, "rev-vdW-DF2": 2.31, "RPBE": 1.34}, {"member": "2", "note": "Its own record lists a doubt.", "r²SCAN+rVV10": 2.82, "rev-vdW-DF2": 2.35, "RPBE": 1.3}], "agreement": {"margin": 0.03, "all methods but RPBE": {"on_each_member's_sign": {"agree": 2, "disagree": 0}, "on_each_pair's_order": {"agree": 1, "disagree": 0}}, "all methods": {"on_each_member's_sign": {"agree": 2, "disagree": 0}, "on_each_pair's_order": {"agree": 0, "disagree": 1}}, "rev-vdW-DF2 against r²SCAN+rVV10": {"on_each_member's_sign": {"agree": 2, "disagree": 0}, "on_each_pair's_order": {"agree": 1, "disagree": 0}, "mean_difference": -0.47, "mean_absolute_difference_as_percent_of_the_mean_size": 16.8, "mean_absolute_difference_in_changes_between_members_as_percent_of_their_mean_size": 0.0}, "RPBE against r²SCAN+rVV10": {"on_each_member's_sign": {"agree": 2, "disagree": 0}, "on_each_pair's_order": {"agree": 0, "disagree": 1}, "mean_difference": -1.48, "mean_absolute_difference_as_percent_of_the_mean_size": 52.9, "mean_absolute_difference_in_changes_between_members_as_percent_of_their_mean_size": 200.0}}}, {"quantity": "the reaction energy, to the product in the gas, in eV", "methods_and_checks": ["Plane-wave PAW DFT on slabs in the DFT code, with no zero-point terms. A learned potential proposed the structures, r²SCAN+rVV10 converged them, and any other method is a single point on those. This sort of step hasn't been checked against measurements. In a related check of 14 measured bonds of H, O, Cl and I atoms to metals, r²SCAN+rVV10 overbound by a mean 12% (28% in the four with a halogen), where RPBE erred by 5%. RPBE has no dispersion term, so can put a state that dispersion binds, as it does a large adsorbed molecule, far too high. The methods' agreement is therefore also counted without it."], "members": [{"member": "1", "note": "Its own record lists a doubt.", "r²SCAN+rVV10": 2.15, "rev-vdW-DF2": 1.69, "RPBE": 0.73}, {"member": "2", "note": "Its own record lists a doubt.", "r²SCAN+rVV10": 3.47, "rev-vdW-DF2": 2.9, "RPBE": 1.69}], "agreement": {"margin": 0.03, "all methods but RPBE": {"on_each_member's_sign": {"agree": 2, "disagree": 0}, "on_each_pair's_order": {"agree": 1, "disagree": 0}}, "all methods": {"on_each_member's_sign": {"agree": 2, "disagree": 0}, "on_each_pair's_order": {"agree": 1, "disagree": 0}}, "rev-vdW-DF2 against r²SCAN+rVV10": {"on_each_member's_sign": {"agree": 2, "disagree": 0}, "on_each_pair's_order": {"agree": 1, "disagree": 0}, "mean_difference": -0.515, "mean_absolute_difference_as_percent_of_the_mean_size": 18.3, "mean_absolute_difference_in_changes_between_members_as_percent_of_their_mean_size": 8.3}, "RPBE against r²SCAN+rVV10": {"on_each_member's_sign": {"agree": 2, "disagree": 0}, "on_each_pair's_order": {"agree": 1, "disagree": 0}, "mean_difference": -1.6, "mean_absolute_difference_as_percent_of_the_mean_size": 56.9, "mean_absolute_difference_in_changes_between_members_as_percent_of_their_mean_size": 27.3}}}]}